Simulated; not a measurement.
{"formula": "GaTiF6", "space_group": "P-1", "property": "refractive index and optical absorption", "method": {"name": "r²SCAN+U by independent particles, moved to HSE06's gap, without excitons, local fields, phonons or spin–orbit coupling", "program": "dft", "known_error": "We have no test on magnets, and in our tests on 54 other crystals with direct gaps over 1.2 eV, it missed the refractive index measured below the gap by 3% on average."}, "notes": ["In a magnet one shift for all transitions is crude, and those within an ion's own shell, which colour many such crystals, are missing.", "The onsets share the error of HSE06's gap. In our tests on 44 magnetic insulators of 3d metals, HSE06 missed the measured gap, mostly an edge of absorption, by 0.7 eV on average, and was usually too wide.", "Coordinates of k are in the reciprocal axes of the conventional cell.", "The remaining notes are on the crystal's structure and ground state.", "In our tests on five chlorides and bromides, the gap in r²SCAN with a U was up to 1.5 eV too narrow. We have tested no fluoride, whose gap may be several eV too narrow.", "r²SCAN+U can choose the wrong magnetic order, or give one to a crystal that really has none.", "A U can give moments to a compound with one d electron that really has none, as it does the metal SrVO₃, and VO₂, whose ions really pair.", "With a U, an order of the d orbitals can distort a crystal far more than it really does."], "caution": "Some of these results are doubtful; see the notes after them.", "values": {"refractive_index_at_long_wavelengths": 1.49, "electronic_permittivity": 2.23, "refractive_index_at_589_nm": 1.5, "refractive_index_at_589_nm_by_polarisation": {"at 49° from b": 1.5, "at 44° from b": 1.5, "at 24° from c": 1.51}, "birefringence_at_long_wavelengths": 0.015, "birefringence_at_589_nm": 0.015, "abbe_number": 63, "onset_of_direct_absorption_at_1_per_μm_eV": 5.07, "onset_above_band_gap_eV": 1.82, "onset_of_direct_absorption_at_10_per_μm_eV": 7.83, "direct_absorption_at_589_nm_per_μm": 0, "efficiency_of_an_ideal_solar_cell_0.5_μm_thick_by_direct_absorption_percent": 0.6}, "structure": {"cell": {"a": 5.009, "b": 5.07, "c": 5.35, "alpha": 62.83, "beta": 62.18, "gamma": 60.85}, "sites": [["Ga", "1a", 0, 0, 0], ["Ti", "1h", 0.5, 0.5, 0.5], ["F", "2i", 0.1222, 0.7536, 0.7632], ["F", "2i", 0.2505, 0.6492, 0.2404], ["F", "2i", 0.3593, 0.1285, 0.7508]], "relaxed_in": "r²SCAN+U (U = 1.4 eV on Ti)", "starting_structure": "a calculated one, made by putting other elements into a structure from the Materials Project or the Crystallography Open Database and relaxing it with the learned potential PET-OMat"}, "ground_state": {"method": "r²SCAN+U", "program": "dft", "energy_above_hull_meV_per_atom": 0, "magnetic_order": "ferromagnetic", "kind_of_order_is_decided_in_this_method": false}, "notes_on_the_results": {"notes": ["Every transition is moved up by 1.27 eV, which makes the least direct gap 3.27 eV, as in HSE06. That is also its band gap, to within 0.02 eV.", "The transition across r²SCAN+U's least direct gap, at the zone-boundary point k = (0.5, 0, 0.5), is forbidden or nearly so: its Kane energy 2|p|²/m is under 0.01 eV. No transition at that point up to 3.0 eV higher has a mean Kane energy of 1 eV.", "Direct absorption that is under 1 per μm, but can still matter in a thick piece, begins at the least direct gap of 3.27 eV.", "Some polarisation reaches 1 per μm at 3.32 eV, but from 5.91 to 7.73 eV none does, and only at 7.76 eV do they all. The first polarisation lies at 36° from b and the last at 31° from b, 41° apart. In between, the strongest absorption falls back to 0.00 per μm, at 3.75 eV.", "Up to 10 eV, the mean ε₂, smoothed, has peaks of 1.1 at 8.1 eV and 1.4 at 8.7 eV.", "A weaker band lies below the main absorption, and the onset at 1 per μm may be either's.", "The remaining notes are on the crystal's structure and ground state.", "The crystal's relaxation began in space group R-3 with 8 atoms in the primitive cell, and didn't keep that symmetry.", "The magnetic order is undecided, since the lowest states are too close to rank with confidence.", "The gap depends on the order: in r²SCAN+U and on the same k-points, another state, with opposed spins and no net moment, has a gap that is 0.10 eV wider."]}, "run_times": {"this_property": ["HSE06 single point with band energies (8 atoms, 4×4×4 k-mesh, bands at 1 k-point, spin-polarised): 29 s on 16 vCPUs (AMD EPYC).", "r²SCAN+U single point with independent-particle optics, 2 runs (8 atoms, 384 k-points, spin-polarised): 48 s (1 k-point for the optics, 17 empty bands) and 4.2 min (28 empty bands) on 16 vCPUs (AMD EPYC).", "Together these used 88 vCPU-minutes."]}}